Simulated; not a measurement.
{"formula": "ZrI2", "space_group": "P2_1/m", "property": "infrared spectrum", "method": {"name": "r²SCAN+rVV10, from the harmonic vibrations at Γ and the Born charges, with the response to a field in r²SCAN", "program": "dft", "known_error": "In our tests of r²SCAN on 200 measured infrared and Raman lines of 41 crystals, half of the frequencies were within 1.6% and nine in ten within 7%, soft ones worst, but no intensity was compared with a measurement."}, "notes": ["By symmetry, the optical modes are 12Ag + 6Bg, seen in Raman spectra alone; and 5Au + 10Bu, seen in infrared spectra alone.", "Only a few kinds of bond are examined in naming a mode's motion, so it may also stretch others.", "The lines are at their harmonic, transverse frequencies. Stability away from Γ wasn't calculated. Intensities are areas, averaged over directions and for a mole of the formula as it's written. A relative one has the largest as 100, and is null where symmetry forbids the line. Brackets give the direction of the field that is absorbed. Only the main shares of the kinetic energy are given.", "The values leave out spin–orbit coupling."], "caution": "Some of these results are doubtful; see the notes after them.", "structure": {"cell": {"a": 6.863, "b": 3.75, "c": 15.07, "beta": 95.69}, "sites": [["Zr", "2e", 0.1866, 0.25, 0.497], ["Zr", "2e", 0.6877, 0.25, 0.0034], ["I", "2e", 0.1032, 0.25, 0.1092], ["I", "2e", 0.3877, 0.25, 0.8533], ["I", "2e", 0.5547, 0.25, 0.3908], ["I", "2e", 0.9494, 0.25, 0.6466]], "relaxed_in": "r²SCAN+rVV10", "starting_structure": "a measured one from the Crystallography Open Database"}, "values": {"infrared_active_lines": 15, "strongest_line_cm-1": null}, "ground_state": {"method": "r²SCAN+rVV10", "program": "dft", "energy_above_hull_meV_per_atom": 0, "magnetic_order": "none"}, "notes_on_the_results": {"notes": ["In r²SCAN+rVV10 the gap is only 0.28 eV, under the 0.3 eV that we ask of an infrared spectrum. So the spectrum's numbers are only as calculated, and none but the number of lines counts as a value.", "The Born charges, as means over directions and each element's atoms, are 1.59 for Zr and −0.79 for I. A line's dipole needn't follow from the mean Born charges, since their principal values run from 0.78 to 2.32 for Zr and from −1.58 to −0.33 for I.", "The lowest vibration at Γ, at 12 cm⁻¹, is too near zero to tell whether the crystal would distort.", "The remaining notes are on the crystal's structure and ground state.", "In r²SCAN+rVV10, a gap as narrow as this crystal's is often half the real one, or less."]}, "run_times": {"this_property": ["r²SCAN+rVV10 finite-difference Γ-point phonons with their ground state (12 atoms, 100 k-points): 3.3 min on 16 vCPUs (AMD EPYC).", "r²SCAN DFPT permittivity and Born charges with their ground state (12 atoms, 100 k-points, further k-points of its own for the field's response): 2.9 min on 16 vCPUs (AMD EPYC).", "Together these used 99 vCPU-minutes."]}}